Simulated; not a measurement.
{"material": "Nb3Ni2Si", "space_group": "Fd-3m (227)", "method": "Plane-wave PAW DFT in our DFT code, on a perfect, fully ordered crystal, which may really be disordered, or stable only at another pressure or temperature. The main method, r²SCAN, relaxed it at 0 K within its space group, and searched its primitive cell for a lower electronic or magnetic state. Its Fermi surface is in r²SCAN, PBEsol, LAK (the meta-GGA of Lebeda, Aschebrock and Kümmel), HSE06 and r²SCAN with spin–orbit coupling, all from that structure and any moments, with no further search. Spin–orbit coupling is left out unless it's named. The interpolated bands were cut into sheets at a row of energies, for a thermal mean at 295 K, and Chambers's formula was summed over the electrons' semiclassical orbits on them, without magnetic breakdown. Except in any section on phonons, the scattering isn't calculated. Every state is assumed to have either the same mean free path λ or the same relaxation time, whose size then cancels from the weak-field Hall coefficient. In r²SCAN, PBEsol, LAK, HSE06 and r²SCAN with spin–orbit coupling the sheets are the program's coarser ones, since the run with the usual ones failed. The Hall tensors for assumed scattering in r²SCAN, PBEsol, LAK, HSE06 and r²SCAN with spin–orbit coupling, at 295 K, and any bands' parts of them, come instead from further runs, in which our own code summed the weak-field limit of Chambers's formula over the sheets' triangles, with no orbits. Those sheets were cut at the usual accuracy. In PBEsol and LAK that sum took a denser row of energies, since its terms change sharply with energy.", "definitions": "The Hall tensor R is that of E = (R B) × J, and is negative for electrons. Its mean is a third of its trace. The Hall density is 1/|eR|, from that mean, and counts the carriers only for a single round pocket. ρλ is the resistivity times an equal path, and its mean is that of the mean conductivity. The Hall mobility is the size of the mean R over the mean resistivity, so in an anisotropic metal it mixes directions. It's left out where the anisotropy is extreme, or puts it above the mobility for every choice of axes. The ballistic conductance is per area of the named plane. x lies along a, y in the plane of a and b, and z at right angles to both.", "tests": "Our tests, as shares of a Hall tensor's largest component (or of 0.5e-10 m³/C, if that is more), for assumed scattering: in the main method, finer meshes and sheets moved about 4,000 metals' tensors at 0 K by a median 0.3%, about one in 100 by over 10%, and the worst by 56%. Our own sum over the triangles stands in for the orbits where the usual sheets failed, where ρλ differs over tenfold between directions, or where the tensors at 0 and 295 K lie very far apart. In PBEsol, VASP with BoltzTraP2 repeated 131 cells of up to 8 atoms within a median 2.5% for equal paths and 5% for equal times, though a tenth were over about 20% off, and the worst 73%. The finer settings moved the mean transverse magnetoresistance at 100 T nm by a median 0.3% of itself and up to 20%, where it's over 0.001%. HSE06's k-mesh is twice as coarse as the others', and neither it nor the phonons' meshes were tested.", "lab_check": "Our Hall coefficients missed their lab check, which was fixed beforehand for equal paths. In 15 nonmagnetic compounds at room temperature, two of them silicides and none an aluminide, the main method's differed from the measured ones by a median 59%, with one sign wrong, and 5 of 14 elements' signs were wrong too. For equal times the compounds' differed by 57%, with no sign wrong. With the phonons' own scattering they differed by 39%, with no sign wrong, in the 14 that gave a value. Most of the measurements are of films or were read off figures, and three doubtful ones were left out. Other studies of three of our worst misses, which we looked for only afterwards, differ from those used by up to tenfold and lie nearer to ours, so these figures may overstate our errors up to twofold.", "series": ["Crystals in Fd-3m with 8 Ni, 4 Si and 12 X in the primitive cell: Hall coefficients"], "doubts": ["Some of these results are doubtful; see the notes after them."], "with_the_phonons'_scattering": "Its phonons weren't calculated, so its stability is unchecked too.", "Hall_coefficient_at_295_K_for_assumed_scattering_1e-10_m3_C": {"r²SCAN": {"equal_mean_free_paths": -5.84, "equal_relaxation_times": -1.11}, "PBEsol": {"equal_mean_free_paths": -5.52, "equal_relaxation_times": -1.45}, "LAK": {"equal_mean_free_paths": -6.33, "equal_relaxation_times": -0.827}, "HSE06": {"equal_mean_free_paths": -5.88, "equal_relaxation_times": 1.8}, "r²SCAN with spin–orbit coupling": {"equal_mean_free_paths": -6.45, "equal_relaxation_times": -1.85}}, "its_mean_for_equal_paths": {"sign": "All 5 methods with a value have it negative, though they share that assumption.", "range_across_methods_1e-10_m3_C": 0.93, "as_percent_of_their_mean_size": 15.0, "equal_times_give_the_opposite_sign_in": ["HSE06"]}, "from_that_mean": {"r²SCAN": {"sign": "as of electrons", "Hall_density_1e22_per_cm3": 1.07, "Hall_density_per_atom": 0.154, "Hall_mobility_for_each_nm_of_path_cm2_V_s": 2.15}, "PBEsol": {"sign": "as of electrons", "Hall_density_1e22_per_cm3": 1.13, "Hall_density_per_atom": 0.163, "Hall_mobility_for_each_nm_of_path_cm2_V_s": 2.18}, "LAK": {"sign": "as of electrons", "Hall_density_1e22_per_cm3": 0.986, "Hall_density_per_atom": 0.142, "Hall_mobility_for_each_nm_of_path_cm2_V_s": 2.21}, "r²SCAN with spin–orbit coupling": {"sign": "as of electrons", "Hall_density_1e22_per_cm3": 0.968, "Hall_density_per_atom": 0.14, "Hall_mobility_for_each_nm_of_path_cm2_V_s": 2.21}}, "by_band_in_r²SCAN_for_equal_paths": {"about": "The bands near the Fermi level, upwards in energy, but for those with next to no part. Two that a screw axis sticks together on a face of the zone count as one.", "bands": [{"percent_of_the_conductivity": 0.1, "part_of_the_mean_Hall_coefficient_1e-10_m3_C": 0.045}, {"percent_of_the_conductivity": 2.0, "part_of_the_mean_Hall_coefficient_1e-10_m3_C": 1.71}, {"percent_of_the_conductivity": 34.3, "part_of_the_mean_Hall_coefficient_1e-10_m3_C": 4.02}, {"percent_of_the_conductivity": 51.1, "part_of_the_mean_Hall_coefficient_1e-10_m3_C": -5.42}, {"percent_of_the_conductivity": 10.3, "part_of_the_mean_Hall_coefficient_1e-10_m3_C": -5.1}, {"percent_of_the_conductivity": 2.2, "part_of_the_mean_Hall_coefficient_1e-10_m3_C": -1.09}, {"percent_of_the_conductivity": 0.0, "part_of_the_mean_Hall_coefficient_1e-10_m3_C": -0.006}]}, "magnetoresistance": {"about": "The rise of the resistivity in a field, in % and to no finer than 0.001, for equal paths. It depends only on the field times the path. A mean is over fields and currents along x, y and z. These values have no lab check.", "transverse_mean": {"r²SCAN": {"100 T nm": 6.2, "1000 T nm": 110.0}, "PBEsol": {"100 T nm": 7.0, "1000 T nm": 120.0}, "LAK": {"100 T nm": 5.8, "1000 T nm": 100.0}, "HSE06": {"100 T nm": 5.3, "1000 T nm": 100.0}, "r²SCAN with spin–orbit coupling": {"100 T nm": 5.3, "1000 T nm": 100.0}}, "longitudinal_mean": {"r²SCAN": {"100 T nm": 3.9, "1000 T nm": 41.0}, "PBEsol": {"100 T nm": 4.0, "1000 T nm": 40.0}, "LAK": {"100 T nm": 3.5, "1000 T nm": 36.0}, "HSE06": {"100 T nm": 3.4, "1000 T nm": 41.0}, "r²SCAN with spin–orbit coupling": {"100 T nm": 3.1, "1000 T nm": 36.0}}}, "Fermi_surface": {"r²SCAN": {"rho_lambda_1e-16_ohm_m2": 27.1, "mean_speed_1e5_m_s": 1.53, "ballistic_conductance_1e15_S_m2": {"(001)": 0.272, "(110)": 0.276, "(111)": 0.28}}, "PBEsol": {"rho_lambda_1e-16_ohm_m2": 25.3, "mean_speed_1e5_m_s": 1.49, "ballistic_conductance_1e15_S_m2": {"(001)": 0.293, "(110)": 0.295, "(111)": 0.298}}, "LAK": {"rho_lambda_1e-16_ohm_m2": 28.7, "mean_speed_1e5_m_s": 1.52, "ballistic_conductance_1e15_S_m2": {"(001)": 0.256, "(110)": 0.26, "(111)": 0.265}}, "HSE06": {"rho_lambda_1e-16_ohm_m2": 33.4, "mean_speed_1e5_m_s": 1.76, "ballistic_conductance_1e15_S_m2": {"(001)": 0.219, "(110)": 0.223, "(111)": 0.228}}, "r²SCAN with spin–orbit coupling": {"rho_lambda_1e-16_ohm_m2": 29.1, "mean_speed_1e5_m_s": 1.42, "ballistic_conductance_1e15_S_m2": {"(001)": 0.253, "(110)": 0.257, "(111)": 0.26}}}, "at_0_K": {"Hall_coefficient_1e-10_m3_C": {"r²SCAN": {"equal_mean_free_paths": -4.34, "equal_relaxation_times": 0.366}}, "largest_change_of_a_component_with_finer_meshes_and_sheets_in_r²SCAN": {"equal_mean_free_paths": {"1e-10_m3_C": 0.31, "percent_of_the_largest_component": 7.1}, "equal_relaxation_times": {"1e-10_m3_C": 0.004, "percent_of_the_largest_component": 1.1}}}, "copper_calculated_likewise": {"Hall_coefficient_at_295_K_1e-10_m3_C": {"with_the_phonons'_scattering": {"r²SCAN": -0.399, "PBEsol": -0.389, "RPBE": -0.477}, "equal_mean_free_paths": {"r²SCAN": -0.357, "PBEsol": -0.358, "LAK": -0.35, "HSE06": -0.375}, "equal_relaxation_times": {"r²SCAN": -0.452, "PBEsol": -0.453, "LAK": -0.444, "HSE06": -0.472}}, "transverse_magnetoresistance_at_100_T_nm_percent": {"r²SCAN": 0.027, "PBEsol": 0.027, "LAK": 0.027, "HSE06": 0.028}}, "structure_in_r²SCAN": {"conventional_cell": {"lengths_A": [11.1515, 11.1515, 11.1515], "angles_deg": [90.0, 90.0, 90.0]}, "primitive_vectors_A": [[0.0, 5.5757, 5.5757], [5.5757, 0.0, 5.5757], [5.5757, 5.5757, 0.0]], "fractional_sites": [["Nb", 0.4536, 0.0464, 0.0464], ["Nb", 0.0464, 0.4536, 0.4536], ["Nb", 0.0464, 0.4536, 0.0464], ["Nb", 0.4536, 0.0464, 0.4536], ["Nb", 0.0464, 0.0464, 0.4536], ["Nb", 0.4536, 0.4536, 0.0464], ["Nb", 0.7964, 0.2036, 0.7964], ["Nb", 0.2036, 0.7964, 0.2036], ["Nb", 0.2036, 0.7964, 0.7964], ["Nb", 0.7964, 0.2036, 0.2036], ["Nb", 0.2036, 0.2036, 0.7964], ["Nb", 0.7964, 0.7964, 0.2036], ["Ni", 0.8321, 0.8321, 0.8321], ["Ni", 0.8321, 0.8321, 0.5037], ["Ni", 0.8321, 0.5037, 0.8321], ["Ni", 0.5037, 0.8321, 0.8321], ["Ni", 0.4179, 0.4179, 0.7463], ["Ni", 0.4179, 0.4179, 0.4179], ["Ni", 0.4179, 0.7463, 0.4179], ["Ni", 0.7463, 0.4179, 0.4179], ["Si", 0.625, 0.625, 0.625], ["Si", 0.625, 0.625, 0.125], ["Si", 0.625, 0.125, 0.625], ["Si", 0.125, 0.625, 0.625]]}, "notes_on_the_results": {"doubts": ["In HSE06 the program warned of a possible lower state, with a gap or unpaired spins, though true metals can get that warning too. None was searched for.", "At 0 K, finer settings move r²SCAN's Hall tensor for equal paths by over 5% of its largest component.", "In r²SCAN and r²SCAN with spin–orbit coupling the Hall tensor's terms change sharply with energy, which our row of energies may not resolve, so at 295 K it may be 10% off or more."]}, "run_times": ["r²SCAN relaxation of the crystal, with a search for lower electronic states, in our DFT code (24 atoms): 186 s on 32 vCPUs (Intel Xeon).", "r²SCAN Fermi sheets at 295 K, with their orbits in a magnetic field, in our DFT code, in which at least one calculation stopped for want of memory: 85 s on 16 vCPUs (AMD EPYC).", "r²SCAN Fermi sheets at 295 K, with their orbits in a magnetic field, in our DFT code (24 atoms): 178 s on 16 vCPUs (AMD EPYC).", "r²SCAN Fermi sheets at 0 K, with their orbits in a magnetic field, in our DFT code, 2 runs (24 atoms): 68 to 201 s each on 16 vCPUs (Intel Xeon).", "PBEsol Fermi sheets at 295 K, with their orbits in a magnetic field, in our DFT code, in which at least one calculation stopped for want of memory: 141 s on 16 vCPUs (Intel Xeon).", "PBEsol Fermi sheets at 295 K, with their orbits in a magnetic field, in our DFT code (24 atoms): 100 s on 16 vCPUs (AMD EPYC).", "LAK Fermi sheets at 295 K, with their orbits in a magnetic field, in our DFT code, in which at least one calculation stopped for want of memory: 190 s on 16 vCPUs (Intel Xeon).", "LAK Fermi sheets at 295 K, with their orbits in a magnetic field, in our DFT code (24 atoms): 97 s on 16 vCPUs (AMD EPYC).", "HSE06 Fermi sheets at 295 K, with their orbits in a magnetic field, in our DFT code, in which at least one calculation stopped for want of memory: 411 s on 16 vCPUs (Intel Xeon).", "HSE06 Fermi sheets at 295 K, with their orbits in a magnetic field, in our DFT code (24 atoms): 192 s on 16 vCPUs (Intel Xeon).", "r²SCAN with spin–orbit coupling Fermi sheets at 295 K, with their orbits in a magnetic field, in our DFT code, in which at least one calculation stopped for want of memory: 731 s on 16 vCPUs (Intel Xeon).", "r²SCAN with spin–orbit coupling Fermi sheets at 295 K, with their orbits in a magnetic field, in our DFT code (24 atoms): 313 s on 16 vCPUs (Intel Xeon).", "r²SCAN Fermi sheets at 295 K, for the sum over their triangles, in our DFT code, in which at least one calculation stopped for want of memory: 157 s on 16 vCPUs (Intel Xeon).", "r²SCAN Fermi sheets at 295 K, for the sum over their triangles, in our DFT code, in which at least one calculation stopped for want of memory: 64 s on 32 vCPUs (AMD EPYC).", "r²SCAN Fermi sheets at 295 K, for the sum over their triangles, in our DFT code (24 atoms): 276 s on 32 vCPUs (AMD EPYC).", "PBEsol Fermi sheets at 295 K, for the sum over their triangles, in our DFT code, in which at least one calculation stopped for want of memory, 3 runs: 157 to 360 s each on 16 vCPUs (AMD EPYC, Intel Xeon).", "PBEsol Fermi sheets at 295 K, for the sum over their triangles, in our DFT code, in which at least one calculation stopped for want of memory, 3 runs: 106 to 166 s each on 32 vCPUs (Intel Xeon).", "PBEsol Fermi sheets at 295 K, for the sum over their triangles, in our DFT code, 3 runs (24 atoms): 141 to 718 s each on 32 vCPUs (AMD EPYC, Intel Xeon).", "LAK Fermi sheets at 295 K, for the sum over their triangles, in our DFT code, in which at least one calculation stopped for want of memory, 3 runs: 172 to 255 s each on 16 vCPUs (AMD EPYC, Intel Xeon).", "LAK Fermi sheets at 295 K, for the sum over their triangles, in our DFT code, in which at least one calculation stopped for want of memory, 3 runs: 91 to 146 s each on 32 vCPUs (AMD EPYC, Intel Xeon).", "LAK Fermi sheets at 295 K, for the sum over their triangles, in our DFT code, 3 runs (24 atoms): 300 to 997 s each on 32 vCPUs (Intel Xeon).", "HSE06 Fermi sheets at 295 K, for the sum over their triangles, in our DFT code, in which at least one calculation stopped for want of memory, 2 runs: 356 to 415 s each on 16 vCPUs (Intel Xeon).", "HSE06 Fermi sheets at 295 K, for the sum over their triangles, in our DFT code, in which at least one calculation stopped for want of memory, 2 runs: 125 to 270 s each on 32 vCPUs (AMD EPYC, Intel Xeon).", "HSE06 Fermi sheets at 295 K, for the sum over their triangles, in our DFT code, 2 runs (24 atoms): 180 to 520 s each on 32 vCPUs (AMD EPYC).", "r²SCAN with spin–orbit coupling Fermi sheets at 295 K, for the sum over their triangles, in our DFT code, in which at least one calculation stopped for want of memory, 2 runs: 488 to 579 s each on 16 vCPUs (AMD EPYC, Intel Xeon).", "r²SCAN with spin–orbit coupling Fermi sheets at 295 K, for the sum over their triangles, in our DFT code, in which at least one calculation stopped for want of memory, 2 runs: 154 to 225 s each on 32 vCPUs (AMD EPYC).", "r²SCAN with spin–orbit coupling Fermi sheets at 295 K, for the sum over their triangles, in our DFT code, 2 runs (24 atoms): 296 to 1,176 s each on 32 vCPUs (AMD EPYC)."]}